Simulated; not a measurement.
{"formula": "LaGe5", "space_group": "Immm", "property": "phonon-limited electrical resistivity", "method": {"name": "Harmonic phonons and their coupling to the electrons by linear response in r²SCAN, without spin–orbit coupling, and then the Boltzmann equation, whose result our own script scales to the converged plasma energy", "program": "dft", "known_error": "In our tests it gave 0.35 to 1.6 times the measured resistivities of 37 compounds, and typically 0.85 times."}, "notes": ["The mesh of phonons stands for a supercell 12 Å wide. The electrons' smearing of 0.4 eV, with which the phonons were calculated, can hide a weak charge-density wave. For the sums over the Fermi surface, the phonons and their coupling were interpolated onto a much denser mesh.", "The resistivity that is given without an axis is the inverse of the conductivity's mean over directions, the mean free path is a mean too, and the plasma energy a root mean square.", "In our tests on 20 superconductors, λ in r²SCAN was typically 1.5 times the value inferred from experiment."], "structure": {"cell": {"a": 3.981, "b": 6.33, "c": 10.085}, "sites": [["La", "2a", 0, 0, 0], ["Ge", "2d", 0.5, 0, 0.5], ["Ge", "8l", 0, 0.1979, 0.3268]], "relaxed_in": "r²SCAN", "starting_structure": "a calculated one from the Materials Project"}, "values": {"resistivity_300K_microohm_cm": 37, "resistivity_by_axis_300K_microohm_cm": {"a": 32, "b": 59, "c": 30}, "resistivity_rise_300K_percent_per_K": 0.35, "resistivity_77K_microohm_cm": 7.7, "resistivity_of_8nm_wire_along_best_of_three_axes_300K_microohm_cm": 44, "current_weighted_mean_free_path_300K_nm": 3.5, "drude_lifetime_300K_fs": 3.4, "electronic_thermal_conductivity_by_wiedemann_franz_300K_W_per_m_K": 20, "plasma_energy_eV": 6.2, "plasma_energy_by_axis_eV": {"a": 6.9, "b": 4.6, "c": 6.9}, "root_mean_square_fermi_speed_1e6_m_per_s": 0.85, "states_of_both_spins_at_fermi_level_per_eV_per_atom": 0.43, "electron_phonon_coupling_lambda": 1.09, "transport_electron_phonon_coupling": 1.26, "phonon_energy_below_which_half_of_the_transport_coupling_lies_meV": 9.0, "phonon_energy_below_which_half_of_the_resistivity_at_77K_lies_meV": 8.3}, "ground_state": {"method": "r²SCAN", "program": "dft", "energy_above_hull_meV_per_atom": 117, "magnetic_order": "none"}, "notes_on_the_results": {"notes": ["In μΩ cm, the resistivity is 1207 times the transport coupling, λ_tr, over the square of the plasma energy in eV, times 0.98 for how fully 300 K excites the phonons, and times 0.96 for the rest: the current favours the states that scatter least, and the bands change within kT of the Fermi level. The rise with temperature and the value at 77 K are by Ziman's formula, which at 77 K lay 10 to 80% above the full Boltzmann equation in our tests.", "The wire is a square one along c, the best of three directions at right angles, whose walls scatter every electron diffusely. Wires in other directions may differ: in our two tests on cubic metals, they gave up to 7% more in NiAl, and about twice as much in ReO₃.", "The mean free path isn't scaled to the converged plasma energy, and its convergence with the mesh for the Fermi surface wasn't checked. With an eighth of the points on the mesh for the Fermi surface, the resistivity comes out 1% lower, and changes by up to 2% along single directions, and the wire's differs by under 1%. The full mesh's density of states is within 3% of the converged one. The phonons' own mesh wasn't refined. At q = (0.5, 0, 0.5) and q = (0.5, 0.5, 0) in the reciprocal axes of the cell that is given, where a distortion would double the primitive cell, the phonons are merely interpolated, so an instability there could be missed."]}, "run_times": {"this_property": ["r²SCAN single point, 2 runs (6 atoms): 5 s (72 k-points) and 19 s (675 k-points) on 4 vCPUs.", "r²SCAN relaxation (6 atoms, 300 k-points, 5 steps): 29 s on 4 vCPUs (AMD EPYC).", "r²SCAN relaxation (6 atoms, 675 k-points, 5 steps): 10 s on 16 vCPUs (AMD EPYC).", "r²SCAN DFPT electron–phonon coupling with its ground state, Boltzmann resistivity and Eliashberg equations (6 atoms, 324 k-points, 12-point q-mesh, 6,144-point fine k- and q-mesh): 17 min on 60 vCPUs (Intel Xeon).", "Together these used 17 vCPU-hours."]}}